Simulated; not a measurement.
{"title": "A matched pair for the selective deposition of HfO₂: Hf(NMe₂)₄, with aniline as the inhibitor, on Rh(111) and on HfO₂", "precursor": "Hf(NMe₂)₄ [tetrakis(dimethylamido)hafnium]", "inhibitor": "aniline", "co-reactant": "H₂O [water]", "series": ["Selective deposition: Hf(NMe₂)₄ [tetrakis(dimethylamido)hafnium], after aniline, on two surfaces. The first is each member in turn, and the second is amorphous HfO₂ with 6.7 OH per nm²"], "method": "Plane-wave PAW DFT, on periodic slabs. Learned potentials quenched any glass and proposed the poses and paths, and r²SCAN+rVV10 refined the lowest, so it gives the structures, bond lengths and charges. The other functionals' energies are single points on those structures, with hybrids only where the slab has a gap. A lower pose or path may exist, and only a few sorts of first reaction were searched. On a layer those were up to three sorts at what is left of the surface, and one attack on the inhibitor.", "known_errors": "Such calculations failed our test of whether they predict a measured selectivity. A kinetic rule, which we fixed beforehand, turned their energies into a call of growth on one surface, on the other, or with no selectivity. It was right for 22 of 50 published cases (44%), where always saying “no selectivity” is right for 25. Of the 25 selective cases it got 6 and had 3 backwards, and it called 9 of the other 25 selective. Where all the functionals agreed it was right for 19 of 38. On 24 further cases it got 11, as does that same guess. This tests the slabs, the energies and that rule together, and says nothing of any one energy's accuracy. The simpler comparisons of rates that are given here weren't tested themselves, and neither they nor the methods' agreement should be read as a forecast of whether or where a film grows. Each surface is one small, ideal patch, which is taken to stay as it is. A rate is that of the most reactive site that was found, however scarce, so a face with few such sites can seem as reactive as one with many. Steps, grain boundaries, dirt, later reactions, the precursor's decomposition in the gas and the growth of nuclei are left out, so a ratio of first steps' rates isn't a film's selectivity. This method's transition states missed our check against measurements: r²SCAN+rVV10 put 18 of 19, mostly of small molecules on silicon and metals, lower against the gas than experiments do, and was off by 0.38 eV on average (76% of their mean size, or 3.7 decades in a rate at 250 °C), and rev-vdW-DF2 by 0.30 eV (59%). A second check judged r²SCAN+rVV10's mean errors by pass marks that we fixed beforehand. Its measurements are mostly of small molecules, and its desorptions mostly of weakly bound ones, near 200 K. The 55 free-energy barriers to desorption from metals were 22% off, mostly too high, which passes, but is no better than guessing one value for all (rev-vdW-DF2 was 30% off, mostly too low, and misses). Without Au and Ag r²SCAN+rVV10's error is 32%, which would miss. The 31 on bare oxides and graphite were 18% off, which passes (rev-vdW-DF2 was 29% off, and misses). The 20 prefactors of desorption were 1.5 decades off, mostly too high, which only just passes, but is no better than guessing one value for all. The 16 free-energy barriers to a first reaction on metals were 26% off, mostly too low, which misses (rev-vdW-DF2 was 26% off, mostly too low, and misses). The 14 free-energy barriers to a layer's decomposition on metals were 51% off, mostly too high, which misses, and is no better than guessing one value for all (rev-vdW-DF2 was 50% off, and misses). The worst was four times too high, in a perfect layer that left its fragments no free site, and 3 more layers gave no value. The 10 chances that a precursor reacts at a collision were 4.2 decades off, too high in 8, which misses, and is no better than guessing one value for all (rev-vdW-DF2 was 4.0 decades off, too high in 8, and misses). About half of those references are our estimates from the dose that saturates a face, whereas the calculation is for its best site. The 12 chances that H₂ or CH₄ reacts at a collision with a metal were 1.6 decades off, too high in 12, which passes (rev-vdW-DF2 was 1.0 decades off, too high in 10, and passes). The 43 full layers' densities were 27% off, which misses. On metals the outcome was right for 42 of 43 molecules that react on heating, and 18 of 27 that leave whole, which misses. Another 5 of its slowest cases hadn't ended. No rate was checked for a precursor of Mo, Ru or Hf, on a native oxide, or for any precursor on a layer.", "definitions": "Energies are electronic ones, in eV, with no zero-point term. A binding energy, a top and a reaction energy count from the surface and the molecule apart, and are negative where they lie lower. A reaction's top is its highest saddle, or what stands in for one, and its products may lie higher still. Its barrier is that top above the whole molecule's bound state, as it's given. No barrier was searched between that state and the gas or a path's start, so the desorption barrier is taken as the binding's size. A reaction's values are those of the site where its path was followed, and its product may lie lower at another. A table of the fastest reaction's rates takes each method's own fastest at each temperature. But on a layer each reaction's way in from the gas was followed too, and gives the top where it's the harder step. A layer's loss counts from the intact layer, with any co-reactant apart. It's that of one of the better-held molecules, so a weaker one may go sooner, and the last ones later. A method that has no value for it is given r²SCAN+rVV10's in the fates. Those and the uptakes are a freshly dosed layer's, before any co-reactant. A star marks what is bound to the surface, and ·H a molecule or ligand that has taken up a hydrogen.", "rates": {"about": "Rates are by transition-state theory, from each named method's energies on r²SCAN+rVV10's structures, with a value for each temperature. The spread is the range of the methods' logarithms. rev-vdW-DF2 and optB88-vdW are close kin, so their agreement shows little. Gases are ideal, with their translation, rigid rotation, symmetry number and spin. Calculated vibrations are r²SCAN+rVV10's harmonic ones, of the whole molecule and of the surface's light atoms that it engages. A small imaginary one counts as real, and any under 50 cm⁻¹ is raised to that. Estimated vibrations come from a rule of ours, which turns a gas's rigid motions into soft vibrations and is fitted to calculated ones, so their prefactors are only typical ones. On 919 calculated states, most of them outside that fit, it misses the free energy's thermal part by 12% on average (about 13-fold in a rate at 280 °C), and by far more with bulky ligands, so it's shifted to match a like calculated state where there is one. For a bulky precursor that is bonded or reacting on an insulator's layer, that shift instead comes from fits of ours to how tightly its structure is held, made on about 4,000 calculated states. With each face left out in turn, they miss those states' thermal part by 5% on average (about threefold in a rate at 250 °C). They're less sure in the most crowded states, and at a top that is no saddle. On a conductor's layer the same fits are used, and are less sure, since they were made on insulators. They're corrected there by half of their mean miss on the clean face, for that precursor or else for others. Every site is taken to cover 0.2 nm², to match the calculated one, to ignore its neighbours and to trap each molecule that strikes it while it's empty. Desorption follows from that by detailed balance. “At once” marks a constant over kT/h, about 10¹³ s⁻¹, where this theory fails and no spread is given. A reaction's rate is how fast an unreacted site is converted for good, if that were its only reaction. A product can fall back until its by-product leaves, or until a further step uses it up, which is assumed to take a second. Only the time that a site spends unreacted is counted, so a rate can exceed that step's. A layer's group that leaves as a molecule counts as lost only once it's in the gas. An H atom that splits off an arriving molecule on a metal is assumed not to return. The rate includes the wait for a molecule, so it can't exceed the collisions, and methods that all reach that limit may still differ on the barrier. Tunnelling, other conformers and a weakly bound molecule's free gliding are left out, so the spread isn't the whole error. These are single steps on an ideal face, and not rates of growth.", "celsius": [150, 250, 350], "pressures_Pa": {"precursor": 10, "inhibitor": 100, "co-reactant": 100}}, "surfaces": {"Rh(111)": {"is": "bare Rh(111)", "note": "In r²SCAN+rVV10 this slab is slightly lower with weak magnetic moments, which are probably an artefact of the functional.", "work_function_eV": {"r²SCAN+rVV10": 5.22}}, "HfO₂": {"is": "amorphous HfO₂ with 6.7 OH per nm²", "note": "This is one patch of 1.2 nm² of one glass, whose sites differ from each other and from other patches'.", "slab's_band_edges_from_the_vacuum_eV": {"r²SCAN+rVV10": {"highest_filled": -5.69, "lowest_empty": -1.4}, "HSE06-D3(BJ)": {"highest_filled": -6.39, "lowest_empty": -1.07}}}}, "precursor_on_the_clean_surfaces": {"Rh(111)": {"cell": "0.99 nm², 64 atoms before the gas, 3×3 k-points and 510 eV", "doubts": ["Some of these results are doubtful; see the notes after them."], "whole_molecule": {"held_by": "3 bonds between its Hf and the face's Rh and 3 bonds between its N and the face's Rh", "shortest_distances_Å": {"its Hf to the face's Rh": 2.77, "its N to the face's Rh": 2.17}, "its_most_stretched_bond": "Hf–N, by 5%", "bader_charge_of_the_bound_molecule_e": 0.26, "binding_energy_eV": {"r²SCAN+rVV10": -4.06, "rev-vdW-DF2": -3.28, "optB88-vdW": -3.33, "spread": "0.78 eV (19%)"}, "vibrations": "calculated", "desorption": {"log10_rate_constant_per_second": {"r²SCAN+rVV10": [-24.4, -15.2, -9.0], "rev-vdW-DF2": [-15.0, -7.6, -2.6], "optB88-vdW": [-15.6, -8.1, -3.0], "spread": [9.4, 7.6, 6.4]}}}, "fastest_reaction_by_r²SCAN+rVV10_at_250_C": {"equation": "Hf(NMe₂)₄ → C₈H₂₃HfN₄* + H*, by C–H scission", "doubts": ["Some of these results are doubtful; see the notes after them."], "sort": "scission of one of its C–H bonds", "lengths_at_its_top_Å": {"C–H, parting": 1.49}, "bader_charge_of_the_gas's_atoms_at_its_end_e": 0.0, "vibrations": "calculated", "notes_on_the_results": {"doubts": ["On its path the molecule comes near its periodic image, so the values include that contact."]}}, "other_reactions": [{"equation": "Hf(NMe₂)₄ → Hf(NMe₂)₃* + NMe₂*", "doubts": ["Some of these results are doubtful; see the notes after them."], "notes_on_the_results": {"doubts": ["At 250 °C its product mostly falls back.", "On its path the molecule comes near its periodic image, so the values include that contact."]}}], "notes_on_the_results": {"doubts": ["The bound molecule comes within 2.8 Å of its periodic image, so its energy includes that contact."]}}, "HfO₂": {"cell": "1.19 nm², 105 atoms before the gas, 1×1 k-points and 540 eV", "doubts": ["Some of these results are doubtful; see the notes after them."], "whole_molecule": {"held_by": "1 bond between its Hf and the face's O, 1 bond between its N and the face's Hf and 1 hydrogen bond between its N and the face's H", "shortest_distances_Å": {"its Hf to the face's O": 2.13, "its N to the face's Hf": 2.33, "its N to the face's H": 1.88}, "its_most_stretched_bond": "Hf–N, by 11%", "bader_charge_of_the_bound_molecule_e": 0.07, "binding_energy_eV": {"r²SCAN+rVV10": -2.19, "rev-vdW-DF2": -1.83, "optB88-vdW": -2.14, "HSE06-D3(BJ)": -2.18, "ωB97M-V": -2.24, "spread": "0.41 eV (19%)"}, "vibrations": "calculated", "desorption": {"log10_rate_constant_per_second": {"r²SCAN+rVV10": [-2.5, 2.2, 5.5], "rev-vdW-DF2": [5.7, 8.3], "optB88-vdW": [-1.9, 2.7, 5.9], "HSE06-D3(BJ)": [-2.4, 2.3, 5.5], "ωB97M-V": [-3.2, 5.0]}}}, "fastest_reaction_by_r²SCAN+rVV10_at_250_C": {"equation": "O–H* + Hf(NMe₂)₄ → O–Hf(NMe₂)₃* + HNMe₂", "doubts": ["Some of these results are doubtful; see the notes after them."], "sort": "exchange of its NMe₂ with the face's O–H", "lengths_at_its_top_Å": {"O–H, parting": 1.1, "Hf–O, forming": 2.56}, "desorption_barrier_of_the_by_product_eV": {"r²SCAN+rVV10": 1.08, "rev-vdW-DF2": 0.94, "optB88-vdW": 1.08, "HSE06-D3(BJ)": 0.92, "ωB97M-V": 1.17, "spread": "0.25 eV (23%)"}, "vibrations": "calculated and estimated", "notes_on_the_results": {"doubts": ["Another proposed path, which might be lower, came to nothing in DFT."]}}, "other_reactions": [{"equation": "Hf(NMe₂)₄ → HfC₈H₂₄N₄(H)*, with what it took from the face in brackets", "no_result": "DFT followed it, but its top, its product or its rate was unsound, so its values are left out. As calculated it wasn't clearly faster than those that are given, though it might be."}, {"equation": "Hf(NMe₂)₄ → Hf(NMe₂)₃* + NMe₂*", "no_result": "DFT followed it, but its top, its product or its rate was unsound, so its values are left out. As calculated it wasn't clearly faster than those that are given, though it might be."}], "notes_on_the_results": {"doubts": ["The face has rearranged under the bound molecule, in that 1 of its Hf–O bonds parted. The binding includes that, and no barrier to it was searched for."]}}}, "inhibitor_on_the_clean_surfaces": {"Rh(111)": {"cell": "0.99 nm², 64 atoms before the gas, 3×3 k-points and 510 eV", "whole_molecule": {"held_by": "6 bonds between its C and the face's Rh and 1 bond between its N and the face's Rh", "shortest_distances_Å": {"its C to the face's Rh": 2.13, "its N to the face's Rh": 2.18}, "its_most_stretched_bond": "C–C, by 6%", "bader_charge_of_the_bound_molecule_e": -0.12, "binding_energy_eV": {"r²SCAN+rVV10": -3.25, "rev-vdW-DF2": -2.84, "optB88-vdW": -2.62, "spread": "0.63 eV (19%)"}, "vibrations": "calculated", "desorption": {"log10_prefactor_per_second_at_250_C": 19.8, "log10_rate_constant_per_second": {"r²SCAN+rVV10": [-18.6, -11.2, -6.3], "rev-vdW-DF2": [-13.8, -7.4, -3.0], "optB88-vdW": [-11.1, -5.2, -1.2], "spread": [7.5, 6.0, 5.1]}}}, "fastest_reaction_by_r²SCAN+rVV10_at_250_C": {"equation": "aniline → NHPh* + H*, by N–H scission", "doubts": ["Some of these results are doubtful; see the notes after them."], "sort": "scission of its N–H bond", "lengths_at_its_top_Å": {"N–H, parting": 1.45}, "bader_charge_of_the_gas's_atoms_at_its_end_e": -0.68, "reaction_energy_eV": {"r²SCAN+rVV10": -2.97, "rev-vdW-DF2": -2.53, "optB88-vdW": -2.24, "spread": "0.73 eV (25%)"}, "vibrations": "calculated", "log10_prefactor_per_second_at_250_C": 13.7, "notes_on_the_results": {"doubts": ["By r²SCAN+rVV10 at 250 °C its H could return within a second, so its rate holds only if that H is carried off.", "Its reaction energy is that of a lower form of the product, to which no way was calculated."]}}, "other_reactions": [{"equation": "aniline → C₆H₆N* + H*, by C–H scission", "r²SCAN+rVV10": {"reaction_energy_eV": -2.56}}]}, "HfO₂": {"cell": "1.19 nm², 105 atoms before the gas, 1×1 k-points and 540 eV", "whole_molecule": {"held_by": "1 bond between its N and the face's Hf and 1 hydrogen bond between its H and the face's O", "shortest_distances_Å": {"its N to the face's Hf": 2.45, "its H to the face's O": 1.93}, "bader_charge_of_the_bound_molecule_e": 0.05, "binding_energy_eV": {"r²SCAN+rVV10": -1.4, "rev-vdW-DF2": -1.18, "optB88-vdW": -1.42, "HSE06-D3(BJ)": -1.54}, "vibrations": "calculated", "desorption": {"log10_prefactor_per_second_at_250_C": 18.3, "log10_rate_constant_per_second": {"r²SCAN+rVV10": [3.1, 6.0, 8.0], "rev-vdW-DF2": [5.7, 8.1, 9.7], "optB88-vdW": [2.8, 5.8, 7.8], "HSE06-D3(BJ)": [1.4, 4.7, 6.9], "ωB97M-V": [1.9, 5.1, 7.2], "spread": [3.4, 2.8]}}}, "fastest_reaction_by_r²SCAN+rVV10_at_250_C": {"equation": "OH* + aniline → NHPh* + H₂O", "sort": "condensation of its N–H with the face's O–H group", "lengths_at_its_top_Å": {"N–H, parting": 1.44, "H–O, forming": 1.11, "Hf–N, forming": 2.28}, "reaction_energy_with_the_by_product_in_the_gas_eV": {"r²SCAN+rVV10": 0.28, "rev-vdW-DF2": 0.39, "optB88-vdW": 0.29, "HSE06-D3(BJ)": 0.1, "ωB97M-V": 0.25, "spread": "0.29 eV (104%)"}, "desorption_barrier_of_the_by_product_eV": {"r²SCAN+rVV10": 0.63, "rev-vdW-DF2": 0.58, "optB88-vdW": 0.65, "HSE06-D3(BJ)": 0.58, "ωB97M-V": 0.6, "spread": "0.07 eV (11%)"}, "vibrations": "calculated", "log10_prefactor_per_second_at_250_C": 13.2}, "other_reactions": [{"equation": "aniline → aniline*, which only swaps a proton with the face", "doubts": ["Some of these results are doubtful; see the notes after them."], "r²SCAN+rVV10": {"reaction_energy_eV": -1.37}, "notes_on_the_results": {"doubts": ["At 250 °C its product mostly falls back.", "Its saddle is very loose, or another motion's.", "Bonds other than its own changed too, and the energies include that.", "Its product is the whole molecule again, so its energy is no scission's, and its rate is only that of the swap."]}}]}}, "inhibitor_layers": {"Rh(111)": {"form": "a layer of C₆H₆N from aniline, held by C–Rh and N–Rh bonds (aniline → C₆H₆N* + ½ H₂)", "molecules_in_the_cell": 3, "molecules_per_nm2": 3.0, "height_Å": 3.9, "bonds_to_the_face": {"N–Rh": {"mean_Å": 2.13}, "C–Rh": {"for_each_molecule": 3.7, "mean_Å": 2.18}}, "share_of_the_face_hidden_from_above": 0.91, "widest_opening_from_above_Å": 2.0, "widest_opening_with_one_missing_Å": 4.1, "energy_of_adding_the_first_eV": {"r²SCAN+rVV10": -2.34, "rev-vdW-DF2": -2.06, "optB88-vdW": -1.89, "spread": "0.45 eV (19%)"}}, "HfO₂": {"form": "a layer of C₆H₆N from aniline, held by N–Hf bonds, in place of some of the face's OH (aniline + OH* → C₆H₆N* + H₂O)", "molecules_in_the_cell": 5, "molecules_per_nm2": 4.2, "height_Å": 4.2, "bonds_to_the_face": {"N–Hf": {"for_each_molecule": 1.6, "mean_Å": 2.26}}, "share_of_the_face_hidden_from_above": 0.95, "widest_opening_from_above_Å": 1.2, "widest_opening_with_one_missing_Å": 2.3, "face's_protons_left_in_the_cell": {"O–H": 3}, "energy_of_adding_the_first_eV": {"r²SCAN+rVV10": 0.23, "rev-vdW-DF2": 0.34, "optB88-vdW": 0.24, "HSE06-D3(BJ)": 0.04, "ωB97M-V": 0.19, "spread": "0.30 eV (130%)"}, "loss_by_heat": {"equation": "C₆H₆N* + H* → aniline", "doubts": ["Some of these results are doubtful; see the notes after them."], "reaction_energy_with_the_by_product_in_the_gas_eV": {"r²SCAN+rVV10": 1.11, "rev-vdW-DF2": 0.84, "optB88-vdW": 1.06, "HSE06-D3(BJ)": 1.26, "ωB97M-V": 1.13, "spread": "0.42 eV (38%)"}, "vibrations": "calculated and estimated", "log10_rate_per_molecule_per_second": {"r²SCAN+rVV10": [4.8, 6.9], "rev-vdW-DF2": [6.7, 8.0], "optB88-vdW": [0.9, 4.2, 6.4], "HSE06-D3(BJ)": [0.2, 3.6, 5.9], "ωB97M-V": [0.3, 3.7, 6.0]}, "notes_on_the_results": {"doubts": ["A stretch of its way has no located saddle, and a higher one may lie there.", "Its top has no imaginary vibration among the atoms that were moved, so it's very flat, or needs more of the face to move.", "The layer is crowded, in that its weakest molecule gains 0.5 eV less than a lone one in r²SCAN+rVV10. Any one molecule's loss can relieve that, so a fast loss may only thin the layer."]}}, "loss_by_H₂O": {"equation": "C₆H₆N* + H₂O → aniline + OH*", "doubts": ["Some of these results are doubtful; see the notes after them."], "reaction_energy_with_the_by_product_in_the_gas_eV": {"r²SCAN+rVV10": -0.2, "rev-vdW-DF2": -0.23, "optB88-vdW": -0.03, "HSE06-D3(BJ)": 0.04, "ωB97M-V": -0.04, "spread": "0.27 eV (135%)"}, "vibrations": "calculated", "log10_rate_per_molecule_per_second": {"r²SCAN+rVV10": [4.2, 4.4, 4.0], "rev-vdW-DF2": [3.8, 3.4, 3.1], "optB88-vdW": [4.4, 4.0, 3.7], "HSE06-D3(BJ)": [3.1, 2.9, 2.7], "ωB97M-V": [3.3, 3.4, 3.1]}, "notes_on_the_results": {"doubts": ["A stretch of its way has no located saddle, and a higher one may lie there.", "One of its bonds parts where no saddle was located, so its saddle is that of another stage.", "The layer is crowded, in that its weakest molecule gains 0.5 eV less than a lone one in r²SCAN+rVV10. Any one molecule's loss can relieve that, so a fast loss may only thin the layer."]}}, "notes_on_the_results": {"doubts": ["At 200 °C, with the inhibitor at 100 Pa and what it gives off at 0.1 Pa, this layer's free energy is about 1.2 eV a cell above that of the clean face, by r²SCAN+rVV10 and a lone molecule's thermal terms. So it would fill only with more of the inhibitor, or less of that gas."]}}}, "precursor_on_a_full_layer": {"Rh(111)": {"cell": "0.99 nm², with 103 atoms in the slab and its layer, 2×2 k-points and a cutoff of 510 eV", "whole_molecule": {"held_by": "no bond or hydrogen bond, going by distances", "shortest_distances_Å": {"its H to an inhibitor's H": 1.98}, "height_of_its_Hf_above_the_undisturbed_layer's_highest_heavy_atom_Å": 0.8, "bader_charge_of_the_bound_molecule_e": 0.0, "binding_energy_eV": {"r²SCAN+rVV10": -1.12, "rev-vdW-DF2": -0.95, "optB88-vdW": -1.33, "spread": "0.38 eV (34%)"}, "vibrations": "estimated", "desorption": {"log10_prefactor_per_second_at_250_C": 19.1, "log10_rate_constant_per_second": {"r²SCAN+rVV10": [9.4, 11.0], "rev-vdW-DF2": [9.1, 11.0, 12.3], "optB88-vdW": [4.6, 7.4, 9.2]}}}, "fastest_reaction_by_r²SCAN+rVV10_at_250_C": {"equation": "[C₆H₅N]H* + Hf(NMe₂)₄ → [C₆H₅N]Hf(NMe₂)₃* + HNMe₂, where the inhibitor's group is in square brackets", "sort": "an attack at the inhibitor's own N–H", "lengths_at_its_top_Å": {"N–H, parting": 1.29, "H–N, forming": 1.32, "Hf–N, forming": 2.28}, "reaction_energy_with_the_by_product_in_the_gas_eV": {"r²SCAN+rVV10": -0.29, "rev-vdW-DF2": -0.28, "optB88-vdW": -0.63, "spread": "0.35 eV (121%)"}, "desorption_barrier_of_the_by_product_eV": {"r²SCAN+rVV10": 0.72, "rev-vdW-DF2": 0.59, "optB88-vdW": 0.73, "spread": "0.14 eV (19%)"}, "vibrations": "estimated", "log10_prefactor_per_second_at_250_C": 11.0}, "other_reactions": [{"equation": "Hf(NMe₂)₄ → C₈H₂₃HfN₄* + H*, by C–H scission", "doubts": ["Some of these results are doubtful; see the notes after them."], "r²SCAN+rVV10": {"reaction_energy_eV": -0.25}, "notes_on_the_results": {"doubts": ["Its product has a HfC₈H₂₃N₄ with no bond to the face or the layer. Whether that would stay wasn't calculated."]}}, {"equation": "Hf(NMe₂)₄ → Hf(NMe₂)₃* + NMe₂*", "doubts": ["Some of these results are doubtful; see the notes after them."], "r²SCAN+rVV10": {"reaction_energy_eV": -0.45}, "notes_on_the_results": {"doubts": ["At 250 °C its product mostly falls back.", "Its saddle wasn't followed down to the reactants and the products.", "The search moved inhibitors by up to 1.6 Å across the face, and the energies include that. No barrier to those moves was calculated, so the layer may block more than this shows."]}}]}}, "precursor_on_a_layer_with_one_molecule_missing": {"Rh(111)": {"cell": "0.99 nm², with 90 atoms in the slab and its layer, 2×2 k-points and a cutoff of 510 eV", "not_searched": ["No further reaction was searched, since in the learned potential the precursor reacts freely with the face itself."], "whole_molecule": {"held_by": "bonding of its Hf to an inhibitor's N", "shortest_distances_Å": {"its Hf to an inhibitor's N": 2.54}, "height_of_its_Hf_above_the_undisturbed_layer's_highest_heavy_atom_Å": 2.4, "bader_charge_of_the_bound_molecule_e": 0.13, "binding_energy_eV": {"r²SCAN+rVV10": -1.44, "rev-vdW-DF2": -1.13, "optB88-vdW": -1.47, "spread": "0.34 eV (24%)"}, "vibrations": "estimated", "desorption": {"log10_prefactor_per_second_at_250_C": 21.7, "log10_rate_constant_per_second": {"r²SCAN+rVV10": [4.5, 7.8, 10.0], "rev-vdW-DF2": [8.2, 10.8, 12.5], "optB88-vdW": [4.1, 7.5, 9.8], "spread": [4.1, 3.3, 2.7]}}}, "fastest_reaction_by_r²SCAN+rVV10_at_250_C": {"equation": "Hf(NMe₂)₄ → C₈H₂₃HfN₄* + H*, by C–H scission", "doubts": ["Some of these results are doubtful; see the notes after them."], "sort": "scission of one of its C–H bonds", "lengths_at_its_top_Å": {"C–H, parting": 1.53}, "reaction_energy_eV": {"r²SCAN+rVV10": -1.77, "rev-vdW-DF2": -1.36, "optB88-vdW": -1.63, "spread": "0.41 eV (23%)"}, "vibrations": "estimated", "log10_prefactor_per_second_at_250_C": 12.8, "notes_on_the_results": {"doubts": ["By r²SCAN+rVV10 at 250 °C its H could return within a second, so its rate holds only if that H is carried off."]}}}}, "comparison": {"about": "These are calculated steps on ideal slabs, and no forecast of whether or where a film grows, even where the methods agree. A rule that we built on such steps called 22 of 50 published cases of selective deposition rightly (44%), where always saying “no selectivity” gets 25. What follows comes from the same states as the rates above. The precursor's uptake is how often an empty site gains it for at least a second. Where the bound molecule stays that long, every collision is assumed to count, less any that a calculated saddle before that state turns back. Otherwise it's the collisions times the chance of its likeliest reaction that leaves its central atom there. It has a range where a product can fall back or carry that atom off, or where the whole molecule, if it ignored its neighbours, would fill most sites but leaves within a second, as the further step that uses that state up takes a second or no time. Where r²SCAN+rVV10 has a by-product leave within that second, its calculated exit is the further step, and gives no range. By our own criterion the inhibitor stays where a lone molecule takes the layer's form within 100 s at 100 Pa, and then can't return to the gas within a second. A form that loses an H to a metal, or an acidic one to a bare metallic nitride's N or a metal's adsorbed O (whose hop to the metal is assumed), stays instead unless it's over 0.2 eV uphill in free energy, with that H adsorbed or gone as H₂ at 0.1 Pa, and always where we lack the H's energy. The layer is then taken to be complete, unless heat removes one of its molecules, or takes one over the top of a scission on a metal (other than a β hydrogen's), within a second, which may only thin it, and the precursor then has no rate. Nor has it where a form that wouldn't last crosses such a top, or loses one of two fragments other than H, sooner than it returns to the gas. Otherwise, where no form stays the surface is taken to be clean, though a few molecules may still break there, and where only another form does, whose layer wasn't calculated, the precursor has no rate. A layer is full by our own cut-off on what a further molecule gains, and a missing molecule's site is as it was before the inhibitor came. Further bonds, cross-links and reactions of a molecule's leftover ligands are left out, and only a few sorts of loss were searched. A form that has given off a by-product is assumed not to return, though on a hydroxylated oxide it might, by taking a neighbouring OH's proton.", "the_inhibitor's_fate": {"Rh(111)": {"note": "These leave out its decomposition, which has no calculated rate.", "r²SCAN+rVV10": ["stays unless it decomposes", "stays unless it decomposes", "stays unless it decomposes"], "rev-vdW-DF2": ["stays unless it decomposes", "stays but may not fill its layer", "stays but may not fill its layer"], "optB88-vdW": ["stays unless it decomposes", "stays unless it decomposes", "stays but may not fill its layer"]}, "HfO₂": {"r²SCAN+rVV10": ["thins or decomposes", "thins or decomposes", "thins or decomposes"], "rev-vdW-DF2": ["thins or decomposes", "thins or decomposes", "thins or decomposes"], "optB88-vdW": ["thins or decomposes", "thins or decomposes", "thins or decomposes"], "HSE06-D3(BJ)": ["thins or decomposes", "thins or decomposes", "thins or decomposes"], "ωB97M-V": ["reacts too slowly to stay", "thins or decomposes", "thins or decomposes"]}}, "log10_of_the_precursor's_uptake_on_Rh(111)_over_that_on_HfO₂": {"without the inhibitor": {"r²SCAN+rVV10": [0.0, 0.0, 0.0], "rev-vdW-DF2": [0.0, 0.0, 0.2], "optB88-vdW": [0.0, 0.0, 0.0], "spread": [0.0, 0.0, 0.2]}}, "at_250_C": {"the inhibitor": "By r²SCAN+rVV10, on Rh(111) the inhibitor stays unless it decomposes, and on HfO₂ it thins or decomposes. On Rh(111) no rate is given for the layer's loss by heat or H₂O. On HfO₂ heat removes a better-held molecule of the layer in very roughly 10^-5 s (C₆H₆N* + H* → aniline, +1.1 eV). What that leaves can differ from the calculated gap. On HfO₂ H₂O removes a better-held molecule of the layer in very roughly 10^-4 s (C₆H₆N* + H₂O → aniline + OH*, -0.2 eV). What that leaves can differ from the calculated gap.", "without the inhibitor": "By r²SCAN+rVV10, on Rh(111) the precursor binds by 4.1 eV and stays, and is assumed to be taken up at every collision, which is an upper limit, as any barrier on its way in is left out. On HfO₂ the precursor is taken up by reacting (O–H* + Hf(NMe₂)₄ → O–Hf(NMe₂)₃* + HNMe₂), at about 10^4 s⁻¹. Its calculated uptake is within tenfold on the two by all 3 methods. It's over 1 s⁻¹ on both by all 3 methods."}}, "run_times": {"about": "Measured hours of all the calculations that this pair draws on, most of which other records share. A card is a GPU.", "programs": ["dft", "dft", "PET-MAD-S 1.6.0", "simple-dftd3 1.7"], "r²SCAN+rVV10": {"core_hours": 2168.89}, "rev-vdW-DF2": {"core_hours": 91.26}, "optB88-vdW": {"core_hours": 84.59}, "HSE06-D3(BJ)": {"core_hours": 34.07, "card_hours": 0.3}, "ωB97M-V": {"core_hours": 98.83, "card_hours": 0.68}, "searches, and other runs": {"core_hours": 576.34, "card_hours": 0.38}}}